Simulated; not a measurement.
{"formula": "Sr3(SeO3)2Cl2", "space_group": "C2", "property": "relaxed structure and formation energy", "method": {"name": "r²SCAN", "program": "dft", "known_error": "On oxides and halides in our tests, it missed measured formation enthalpies by 0.07 eV per atom and volumes by 1% on average. Its competing phases and elements may have used any of our builds. Put on one zero, their energies agreed within 0.13 meV per atom in nine of ten, but about one magnetic run in fifty ended in another state."}, "notes": ["The hull is built from a list of measured and predicted phases of these elements, in the same method. Most of those were relaxed by a learned potential and then loosely by DFT, which in a few left the potential's cell as it was.", "A label such as Sr1 counts that element's sites, in the structure's order.", "Our list of phases has no other structure of this formula, so none was compared.", "The relaxed crystal is itself among the listed phases, one from the Materials Project.", "The gap in r²SCAN is typically 20 to 30% too narrow, by our tests."], "values": {"formation_energy_eV_per_atom": -2.264, "energy_above_hull_meV_per_atom": 0, "cohesive_energy_eV_per_atom": 4.58, "band_gap_eV": 4.7, "gap_is_direct": true, "least_direct_gap_eV": 4.7, "density_g_per_cm3": 4.0, "volume_Å3_per_atom": 18.77, "magnetic_order": "none", "dimensions_of_bonding": 3, "is_polar": true, "nearest_neighbours_Å": {"Se–O": 1.68, "Sr–O": 2.49, "Sr–Cl": 3.04}, "neighbours": {"Sr1": "6 O (2 at 2.57, 2 at 2.59 and 2 at 2.75 Å) and 2 Cl at 3.12 Å", "Sr2": "5 O at 2.49 to 2.71 Å and 3 Cl (2 at 3.04 and 1 at 3.14 Å)", "Se": "3 O (1 at 1.68, 1 at 1.72 and 1 at 1.73 Å) [SeO₃ trigonal pyramid]", "Cl": "4 Sr (2 at 3.04, 1 at 3.12 and 1 at 3.14 Å)", "O1": "1 Se at 1.68 Å and 2 Sr at 2.49 and 2.75 Å", "O2 and O3": "1 Se at 1.72 to 1.73 Å and 3 Sr at 2.50 to 2.71 Å"}, "shortest_distances_of_other_pairs_Å": {"Sr–Se": 3.4, "Sr–Sr": 3.95}, "lowest_mixture_of_other_formulas": [{"formula": "SrSeO3", "space_group": "P2_1/m", "share_of_atoms": 0.769, "formation_energy_eV_per_atom": -2.052, "structure_is_from": "the Materials Project"}, {"formula": "SrCl2", "space_group": "Fm-3m", "share_of_atoms": 0.231, "formation_energy_eV_per_atom": -2.853, "structure_is_from": "the Materials Project"}], "energy_above_that_mixture_meV_per_atom": -27}, "structure": {"cell": {"a": 13.218, "b": 5.571, "c": 6.669, "beta": 96.27}, "sites": [["Sr", "2a", 0, 0, 0], ["Sr", "4c", 0.2133, 0.5418, 0.2142], ["Se", "4c", 0.0948, 0.5424, 0.7354], ["Cl", "4c", 0.1611, 0.0514, 0.3755], ["O", "4c", 0.0269, 0.5883, 0.2261], ["O", "4c", 0.1315, 0.2993, 0.8839], ["O", "4c", 0.1514, 0.7669, 0.8867]], "relaxed_in": "r²SCAN", "before_relaxation": {"source": "a calculated one from the Materials Project", "space_group": "C2", "cell": {"a": 13.385, "b": 5.638, "c": 6.787, "beta": 96.24}, "sites": [["Sr", "2a", 0, 0, 0], ["Sr", "4c", 0.2124, 0.5162, 0.2121], ["Se", "4c", 0.0965, 0.5155, 0.7351], ["Cl", "4c", 0.1607, 0.017, 0.3753], ["O", "4c", 0.0273, 0.5202, 0.2283], ["O", "4c", 0.1422, 0.2797, 0.8852], ["O", "4c", 0.1431, 0.7522, 0.8847]]}}, "notes_on_the_results": {"notes": ["DFT reaches this structure both by itself and after a learned potential has taken the relaxation's first steps. No distortion of lower symmetry was looked for, except any that an order of spins or orbitals brings, so the crystal may be unstable against one.", "Through its 2 Cl and 6 O, Sr1 shares faces with 2 Sr, edges with 4 Sr and 2 Se, and corners with 2 Sr and 2 Se. Through its 3 Cl and 5 O, Sr2 shares a face with 1 Sr, edges with 6 Sr and 1 Se, and corners with 3 Sr and 3 Se. Through its 3 O, Se shares edges with 2 Sr, and corners with 4 Sr.", "The formation energy is relative to fcc Sr (ferromagnetic in r²SCAN, unlike the real metal; the moments lower that metal by about 8 meV per Sr atom), trigonal Se, Cl₂ molecules and O₂ molecules.", "No moments survive from a start with parallel spins.", "The band gap is direct, at a point near k = (0.99, 0.32, −0.5). The valence bands are as high at the zone-boundary point k = (0.5, 0.5, −0.5), to within 0.01 eV. Here k is in the reciprocal axes of the conventional cell."]}, "run_times": {"relaxation_and_ground_state": ["r²SCAN single point, 3 runs (13 atoms): from 22 s (162 k-points) to 31 s (48 k-points, spin-polarised) on 4 vCPUs, summing to 83 s.", "r²SCAN relaxation, 2 runs (13 atoms, 7 steps): 15 s (30 k-points) and 42 s (48 k-points) on 4 vCPUs.", "r²SCAN single point with band energies, 3 runs (13 atoms, 48 k-points): from 37 s (bands at 45 k-points) to 50 s (bands at 90 k-points) on 4 vCPUs (Intel Xeon), summing to 2.1 min.", "Together these used 18 vCPU-minutes."]}}